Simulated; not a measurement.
{"formula": "Li5Cu(PO4)(P2O7)", "space_group": "P-1", "property": "electric field gradients and quadrupole couplings", "method": {"name": "r²SCAN+U (U = 3 eV on Cu)", "program": "dft", "known_error": "In our tests on 74 crystals, none a known magnet or with a U, 83 quadrupole couplings lay typically 10% from the measured ones, but small ones can be far off, and in four salts with nearly degenerate d orbitals Fe's Mössbauer splittings were mostly 1.6 to 3 times too large."}, "notes": ["The gradients are for atoms at rest. Vzz is the tensor's principal value of largest size. A coupling is the size of eQVzz/h, for the isotope's tabulated quadrupole moment Q (Stone, IAEA, INDC(NDS)-0833, 2021). A site's number counts its element's sites in the structure's order.", "The gradients are those of the magnetic state, whose order, uneven filling of the orbitals or slight distortion can give a site a gradient or an asymmetry that the structure's symmetry forbids. Where it makes a site's atoms differ, the largest is given. An NQR line leaves out the hyperfine field of that order, which would split it.", "The remaining notes are on the crystal's structure and ground state.", "In our tests on ten oxides and oxychlorides of divalent Cu, the gap in r²SCAN with a U missed measured ones by 0.4 eV on average, and was from 1.0 too narrow to 0.4 too wide.", "r²SCAN+U can choose the wrong magnetic order, or give one to a crystal that really has none."], "caution": "Some of these results are doubtful; see the notes after them.", "structure": {"cell": {"a": 5.656, "b": 7.842, "c": 10.257, "alpha": 99.46, "beta": 99.37, "gamma": 92.75}, "sites": [["Li", "2i", 0.0231, 0.0169, 0.6355], ["Li", "2i", 0.0685, 0.5439, 0.7612], ["Li", "2i", 0.2544, 0.7156, 0.5789], ["Li", "2i", 0.3316, 0.3165, 0.0489], ["Li", "2i", 0.3958, 0.5467, 0.3177], ["Cu", "1a", 0, 0, 0], ["Cu", "1f", 0.5, 0, 0.5], ["P", "2i", 0.2369, 0.6721, 0.0597], ["P", "2i", 0.2393, 0.3282, 0.5071], ["P", "2i", 0.4419, -0.0008, 0.2148], ["O", "2i", 0.0147, 0.7774, 0.0531], ["O", "2i", 0.0421, 0.1919, 0.5184], ["O", "2i", 0.1895, 0.3861, 0.3715], ["O", "2i", 0.2124, 0.5336, 0.1449], ["O", "2i", 0.2701, 0.4838, 0.6237], ["O", "2i", 0.2931, 0.9799, 0.3241], ["O", "2i", 0.3092, 0.0925, 0.1084], ["O", "2i", 0.3097, 0.6069, 0.9266], ["O", "2i", 0.3062, 0.9246, 0.727], ["O", "2i", 0.4659, 0.8049, 0.1392], ["O", "2i", 0.4917, 0.249, 0.5273]], "relaxed_in": "r²SCAN+U (U = 3 eV on Cu)", "starting_structure": "a calculated one from the Alexandria database"}, "values": {"sites": {"Li1": {"Vzz_1e21_V_per_m2": 0.097, "asymmetry": 0.51, "isotope": "7Li", "quadrupole_coupling_size_MHz": 0.093, "highest_NQR_line_MHz": 0.049}, "Li2": {"Vzz_1e21_V_per_m2": 0.27, "asymmetry": 0.44, "isotope": "7Li", "quadrupole_coupling_size_MHz": 0.259, "highest_NQR_line_MHz": 0.134}, "Li3": {"Vzz_1e21_V_per_m2": -0.119, "asymmetry": 0.41, "isotope": "7Li", "quadrupole_coupling_size_MHz": 0.115, "highest_NQR_line_MHz": 0.059}, "Li4": {"Vzz_1e21_V_per_m2": 0.171, "asymmetry": 0.23, "isotope": "7Li", "quadrupole_coupling_size_MHz": 0.166, "highest_NQR_line_MHz": 0.084}, "Li5": {"Vzz_1e21_V_per_m2": 0.124, "asymmetry": 0.48, "isotope": "7Li", "quadrupole_coupling_size_MHz": 0.12, "highest_NQR_line_MHz": 0.062}, "Cu1": {"Vzz_1e21_V_per_m2": -10.1, "asymmetry": 0.1, "Vzz_axis": "at 86° to its shortest bond (to O)", "isotope": "63Cu", "quadrupole_coupling_size_MHz": 53.8, "highest_NQR_line_MHz": 26.9}, "Cu2": {"Vzz_1e21_V_per_m2": -8.12, "asymmetry": 0.15, "Vzz_axis": "at 88° to its shortest bond (to O)", "isotope": "63Cu", "quadrupole_coupling_size_MHz": 43.2, "highest_NQR_line_MHz": 21.7}, "P1": {"Vzz_1e21_V_per_m2": 6.54, "asymmetry": 0.38}, "P2": {"Vzz_1e21_V_per_m2": 2.32, "asymmetry": 0.48}, "P3": {"Vzz_1e21_V_per_m2": 5.16, "asymmetry": 0.36}, "O1": {"Vzz_1e21_V_per_m2": 9.06, "asymmetry": 0.59, "isotope": "17O", "quadrupole_coupling_size_MHz": 5.61, "highest_NQR_line_MHz": 1.59}, "O2": {"Vzz_1e21_V_per_m2": 8.34, "asymmetry": 0.22, "isotope": "17O", "quadrupole_coupling_size_MHz": 5.16, "highest_NQR_line_MHz": 1.53}, "O3": {"Vzz_1e21_V_per_m2": 8.41, "asymmetry": 0.11, "isotope": "17O", "quadrupole_coupling_size_MHz": 5.2, "highest_NQR_line_MHz": 1.56}, "O4": {"Vzz_1e21_V_per_m2": 8.27, "asymmetry": 0.03, "isotope": "17O", "quadrupole_coupling_size_MHz": 5.12, "highest_NQR_line_MHz": 1.54}, "O5": {"Vzz_1e21_V_per_m2": 8.62, "asymmetry": 0.08, "isotope": "17O", "quadrupole_coupling_size_MHz": 5.34, "highest_NQR_line_MHz": 1.6}, "O6": {"Vzz_1e21_V_per_m2": 8.71, "asymmetry": 0.82, "isotope": "17O", "quadrupole_coupling_size_MHz": 5.39, "highest_NQR_line_MHz": 1.47}, "O7": {"Vzz_1e21_V_per_m2": 9.1, "asymmetry": 0.61, "isotope": "17O", "quadrupole_coupling_size_MHz": 5.63, "highest_NQR_line_MHz": 1.59}, "O8": {"Vzz_1e21_V_per_m2": 7.96, "asymmetry": 0.16, "isotope": "17O", "quadrupole_coupling_size_MHz": 4.92, "highest_NQR_line_MHz": 1.47}, "O9": {"Vzz_1e21_V_per_m2": 8.12, "asymmetry": 0.14, "isotope": "17O", "quadrupole_coupling_size_MHz": 5.02, "highest_NQR_line_MHz": 1.5}, "O10": {"Vzz_1e21_V_per_m2": 12.2, "asymmetry": 0.65, "isotope": "17O", "quadrupole_coupling_size_MHz": 7.54, "highest_NQR_line_MHz": 2.11}, "O11": {"Vzz_1e21_V_per_m2": 8.74, "asymmetry": 0.75, "isotope": "17O", "quadrupole_coupling_size_MHz": 5.41, "highest_NQR_line_MHz": 1.49}}}, "ground_state": {"method": "r²SCAN+U", "program": "dft", "energy_above_hull_meV_per_atom": 35, "magnetic_order": "ferromagnetic", "kind_of_order_is_decided_in_this_method": false}, "notes_on_the_results": {"notes": ["By Löwdin's projections, Cu1's d orbitals hold 9.25 electrons, and dxy + dx²−y² − (dxz + dyz)/2 − dz² is −0.66, with z along the axis of Vzz; Cu2's d orbitals hold 9.27 electrons, and dxy + dx²−y² − (dxz + dyz)/2 − dz² is −0.64, with z along the axis of Vzz. These counts move charge from anions to cations, so they compare only between sites with like neighbours, and to about 0.03 electron. A positive imbalance makes Vzz more positive, but uneven p orbitals, which aren't counted, often outweigh it.", "Where the asymmetry is near 1, Vzz's sign and axis say little.", "The remaining notes are on the crystal's structure and ground state.", "The magnetic order is undecided, since the lowest states are too close to rank with confidence.", "The electrons with a U may settle in several states, and this is the lowest that a search found in this cell."]}, "run_times": {"this_property": ["r²SCAN+U single point with electric field gradients (40 atoms, 96 k-points, spin-polarised): 1.9 min on 16 vCPUs (Intel Xeon).", "r²SCAN+U single point (40 atoms, 96 k-points, spin-polarised): 93 s on 16 vCPUs (AMD EPYC).", "Together these used 55 vCPU-minutes."]}}